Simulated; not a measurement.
{"property": "core-level binding energies and their shifts (XPS)", "surface": "bare Cu(111)", "species": "PhSH (benzenethiol), adsorbed whole. Its S is bonded to 1 Cu of the surface.", "structure_from": "r²SCAN+rVV10 in our DFT code relaxed it, after a search with a learned potential. It's the lowest structure found in which the adsorbate stays whole, and its reactions, which may lead lower, weren't searched for. In that functional it lies at -1.17 eV from the clean slab and the free adsorbate.", "series": ["Core levels after adsorption of H2S and the thiols, RSH, on bare Cu(111), changing the group R", "Core levels after adsorption of substituted benzenes on bare Cu(111), changing the substituent", "Core levels after adsorption of PhSH on the close-packed faces of bare metals, changing the metal", "Core levels after adsorption of PhSH on the metals, nitrides and oxides that meet in selective deposition, changing the surface"], "slab": "The slab was cut from the bulk crystal, with 4 atomic layers. The lowest 2 are held at the bulk's places. Here its cell has 64 Cu, S, 6 C and 6 H in all, on 0.88 nm², which makes 1.14 of the added species per nm².", "definition": "A binding energy is the energy that takes one electron out of that atom's core shell, with the other electrons relaxed and the nuclei held, as in the main line of an X-ray photoelectron spectrum (XPS). It counts from the Fermi level. For a shift from a gas, the clean face's work function is added. A shift is this line less the other, so that a positive one is a higher binding energy. Its initial-state part is the change in the depth of the shell's Kohn–Sham level without a hole, and its final-state part is the rest, which is negative where the hole is better screened. Satellites, multiplets and vibrations are left out.", "method": "Plane-wave PAW DFT in VASP 6.6.1, in r²SCAN, RPBE and PBEsol, all on that one structure, with a cutoff of 450 eV, real-space projectors, Gaussian smearing of 0.15 eV, a shifted 4×4 mesh, and the Coulomb kernel cut off across the vacuum. The PAW files are Cu, S_GW, C and H. Each energy is the difference of two self-consistent total energies, with and without the hole (ΔSCF). The hole is spherical and has no spin, and the rest of the core is frozen. The runs have no spin. The electron goes to the Fermi level. Our own classical correction, for a charge and its mirror image with the calculated dipole, takes out the repulsion of the hole's periodic images. Charges are Bader's, from critic2, and count the hole's own. They're only a rough guide to a shift, since a hole makes its atom's basin swell, and the border between two atoms of one element moves easily. So a species' gain of Bader electrons overstates what the hole draws from the slab, most of all where its atom is bonded to the surface. A bond here is a distance within about 0.4 Å of the sum of two covalent radii.", "scale": "The calculation gives only differences, so each functional is made to match one measured line of each element, which no shift depends on: S 2p3/2 at 170.2 eV in H2S gas (as given by Jolly, 1980); C 1s at 290.84 eV in CH4 gas (as given by Wang and Chong, 2025); Cu 2p3/2 at 932.7 eV from the Fermi level in copper (as given by the X-Ray Data Booklet).", "known_errors": "Our lab check was on faces of metals, clean and with atoms or small molecules. r²SCAN missed 19 measured shifts of the substrate's own top atoms by 0.07 eV on average, or 20% of their mean size (RPBE by 0.06 eV and PBEsol by 0.06 eV), and by 0.1 at most, and had the right sign in 15 of the 15 of 0.2 eV or more. It missed 34 binding energies by 0.20 eV on average, or 0.05% (RPBE by 0.26 eV and PBEsol by 0.27 eV), and by 0.7 at most. In a change of those from one species or surface to another it missed by 0.29 eV, or 23% of the changes' mean size. That met our own marks. It had no case like this one, with such a species on this sort of substrate, so these values' errors may be larger. On the molecules by which we chose the PAW files, r²SCAN's shifts differed on average from those of all-electron PySCF, whose whole core relaxes, by 0.29 eV for S (6%; 6 molecules; 0.05 eV in the final-state part alone), 0.05 eV for C (1%; 10 molecules; 0.03 eV in the final-state part alone) and 0.09 eV for Cu (16%; 3 molecules; 0.10 eV in the final-state part alone). In tests on Al, Cu or Ru, a line moved by 0.02 eV on average and 0.07 at most with the holes twice as far apart, at the same coverage (6 holes, in PBEsol); by 0.01 eV on average and 0.02 at most with a finer k-mesh (6 holes, in PBEsol); by 0.04 eV on average and 0.14 at most with a cutoff of 600 eV and exact projectors (6 holes, in r²SCAN). At the top of a tall species the holes' distance moved one by 0.11 eV. No thicker slab of a metal was tested. No shift of a surface species from a free molecule was checked against measurements, and such a one also has the error of the face's vacuum level. The lines are for this coverage, and include the field of the species in the other cells. In three PBEsol tests outside metals, a quarter of the coverage moved a line by 0.14 to 0.37 eV, or 14 to 27% of the species' change to the vacuum level. A line also depends on its structure: bonds 0.02 Å shorter moved one molecule's Hf 4f by 0.22 eV.", "substrate": {"about": "Its own lines are of a hole in a supercell of 64 atoms of the bulk crystal, at the slab's calculated lattice. The scales' crystals have lattices of their own, so even a pure metal's line can differ a little from the one that sets its scale.", "binding_energy_eV": {"Cu 2p3/2": {"r²SCAN": 932.8, "RPBE": 932.81, "PBEsol": 932.81}}, "clean_face's_work_function_eV": {"r²SCAN": 4.85, "RPBE": 4.61, "PBEsol": 4.92}, "work_function_with_the_species_in_r²SCAN_eV": 3.83}, "lines": [{"line": "S 2p3/2", "atom": "S1", "which_is": "S in PhSH, bonded to H and C, and to Cu of the surface", "atoms_like_it_with_itself": 1, "bond_lengths_ang": {"H": [1.35], "C": [1.78], "surface Cu": [2.37]}, "height_over_the_clean_face's_outermost_heavy_atom_ang": 2.5, "binding_energy_eV": {"r²SCAN": 163.99, "RPBE": 163.95, "PBEsol": 163.9}, "shifts": [{"from": "free PhSH's S bonded to H and C", "eV": {"r²SCAN": -0.57, "RPBE": -0.8, "PBEsol": -0.62}, "initial-state_part_in_r²SCAN_eV": 2.06, "final-state_part_in_r²SCAN_eV": -2.63}], "in_r²SCAN": {"bader_charge_without_and_with_the_hole_e": [0.09, -0.11], "species'_gain_of_bader_electrons_with_the_hole": 0.66, "correction_for_the_hole's_images_already_included_eV": -0.02}}, {"line": "C 1s", "atom": "C2", "which_is": "C in PhSH, bonded to 2 C and S", "atoms_like_it_with_itself": 1, "bond_lengths_ang": {"C": [1.4, 1.4], "S": [1.78]}, "height_over_the_clean_face's_outermost_heavy_atom_ang": 2.8, "binding_energy_eV": {"r²SCAN": 285.26, "RPBE": 285.16, "PBEsol": 285.24}, "shifts": [{"from": "free PhSH's C bonded to 2 C and S", "eV": {"r²SCAN": -1.04, "RPBE": -1.25, "PBEsol": -1.09}, "initial-state_part_in_r²SCAN_eV": 1.46, "final-state_part_in_r²SCAN_eV": -2.5}], "in_r²SCAN": {"bader_charge_without_and_with_the_hole_e": [-0.3, -1.27], "species'_gain_of_bader_electrons_with_the_hole": 0.73, "correction_for_the_hole's_images_already_included_eV": -0.01}}, {"line": "C 1s", "atom": "C3", "which_is": "C in PhSH, bonded to H and 2 C", "atoms_like_it_with_itself": 5, "bond_lengths_ang": {"H": [1.08], "C": [1.39, 1.39]}, "height_over_the_clean_face's_outermost_heavy_atom_ang": 3.0, "binding_energy_eV": {"r²SCAN": 284.58, "RPBE": 284.5, "PBEsol": 284.53}, "shifts": [{"from": "free PhSH's C bonded to H and 2 C (the one at 290.37 eV in r²SCAN, 1.39 and 1.39 Å from its heavy neighbours)", "eV": {"r²SCAN": -0.94, "RPBE": -1.15, "PBEsol": -0.98}, "initial-state_part_in_r²SCAN_eV": 1.41, "final-state_part_in_r²SCAN_eV": -2.35}], "in_r²SCAN": {"bader_charge_without_and_with_the_hole_e": [-0.04, -1.26], "species'_gain_of_bader_electrons_with_the_hole": 0.71, "range_of_the_like_atoms'_initial-state_shifts_from_this_one_eV": [-0.14, 0.1], "correction_for_the_hole's_images_already_included_eV": -0.02}}, {"line": "Cu 2p3/2", "atom": "Cu4", "which_is": "surface Cu bonded to 9 Cu, and to S of the species", "atoms_like_it_with_itself": 1, "bond_lengths_ang": {"Cu": "2.52 to 2.57", "species S": [2.37]}, "height_over_the_clean_face's_outermost_heavy_atom_ang": 0.1, "binding_energy_eV": {"r²SCAN": 932.78, "RPBE": 932.78, "PBEsol": 932.78}, "shifts": [{"from": "the substrate's own line", "eV": {"r²SCAN": -0.02, "RPBE": -0.03, "PBEsol": -0.03}, "initial-state_part_in_r²SCAN_eV": 0.0, "final-state_part_in_r²SCAN_eV": -0.02}], "in_r²SCAN": {"bader_charge_without_and_with_the_hole_e": [0.07, 0.57], "correction_for_the_hole's_images_already_included_eV": 0.0}}], "agreement_of_the_functionals": {"shifts_whose_sign_they_agree_on": 3, "shifts_whose_sign_they_disagree_on": 0, "other_shifts_within_0.1_eV_of_zero_in_one_or_more": 1, "their_mean_span": "0.16 eV, or 26% of the shifts' mean size"}, "clean_face's_top_atoms'_binding_energies_in_r²SCAN_eV": ["Cu bonded to 9 Cu, 0.0 Å deep: 932.48", "Cu bonded to 12 Cu, 2.0 Å deep: 932.77"], "structure": {"about": "In Å, with z along the outward normal. The atoms with lines are numbered, and the rest of the species and the slab's nearest atoms follow.", "cell_ang": [[10.07, 0.0, 0.0], [-5.035, 8.721, 0.0], [0.0, 0.0, 20.0]], "atoms": ["S1 0.00 0.00 0.00", "C2 0.12 1.74 0.35", "C3 -1.03 3.84 0.56", "Cu4 0.01 0.03 -2.37", "C -1.07 2.45 0.43", "C 0.19 4.50 0.61", "C 1.38 3.78 0.55", "C 1.35 2.39 0.41", "H 1.29 -0.31 0.26", "H -2.03 1.94 0.39", "H -1.96 4.40 0.61", "H 0.22 5.58 0.70", "H 2.33 4.29 0.59", "H 2.28 1.84 0.33", "Cu -1.26 -2.14 -2.50", "Cu 1.28 -2.14 -2.50", "Cu 2.55 0.05 -2.51", "Cu -2.53 0.06 -2.50", "Cu -1.23 0.77 -4.49", "Cu 0.02 -1.39 -4.50", "Cu 1.26 0.77 -4.49", "Cu -1.27 2.26 -2.50", "Cu 1.29 2.26 -2.50", "Cu -2.50 -4.30 -2.49", "Cu -5.03 -4.28 -2.49", "Cu 2.52 -4.30 -2.49", "Cu 3.80 2.24 -2.49", "Cu 6.30 2.24 -2.49", "Cu -3.77 -2.11 -2.49"]}, "run_times": ["the ground state of a slab in VASP, in PBEsol and then RPBE and then r²SCAN (77 atoms): 2,665 s on 16 vCPUs (AMD EPYC).", "a core hole of a slab in VASP, in PBEsol and then RPBE and then r²SCAN, 4 runs (77 atoms): 2,154 to 3,084 s each on 16 vCPUs (AMD EPYC, Intel Xeon)."]}